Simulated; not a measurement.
{"step": "CHOH* → CH* + OH*", "covered_by": "CH3C*, 6 in the cell, or 5.8 a nm²", "face": "Ir(111)", "about": "Part of a network of reactions for the thermal atomic layer deposition of Ir on itself. The slab was cut from the crystal at rev-vdW-DF2's lattice (a = 3.859 Å), and is 11.1 Å thick, with its lowest 67% of atoms held. In rev-vdW-DF2's tests of this slab with Cl, CO and an adatom, a finer k-mesh than the energies' moved an energy of adsorption by up to 0.02 eV (1.0%), a wider cell (where the site was the same) by 0.05 eV (2.3%), and more held layers by 0.06 eV (2.9%), where the percentages are of those energies' mean size.", "method": "Plane-wave PAW DFT in our DFT code. rev-vdW-DF2 made the structures and vibrations, from starts that learned potentials proposed, and r²SCAN+rVV10, optB88-vdW and RPBE are single points on those structures. optB88-vdW is close kin to rev-vdW-DF2, so their agreement shows little. RPBE has no dispersion, so it binds large fragments too weakly, to the slab and to each other. A star marks what is adsorbed. Energies are electronic, with no zero-point energy unless they say so. PET-MAD ran with D3 dispersion. The slab is Ir96, with its lowest 64 atoms held, in a cell of 1.03 nm² by 27.5 Å, with a dipole correction. Its k-mesh is 2×2 shifted for structures and 3×3 shifted for energies, which are extrapolated from a Gaussian smearing of 0.2 eV. Each energy had a search for lower electronic states. rev-vdW-DF2's also tested for a magnet, and the other methods have spin only where it found one. In a bond or a structure the slab's atoms are marked (s) and the layer's (l), and z is from the slab's highest atom under the layer alone. Atoms count as bonded within 1.22 times the sum of their covalent radii plus 0.1 Å, and hollows of different stacking aren't told apart. Wavenumbers are with the slab held still, so by the reduced mass the stretch of a bond to one of its atoms is too low, by up to about half where that atom is much the lighter. The layer is held still too, so the stretch of a heavy atom's bond to one of its light atoms can be several times too low. The layer's copies are spectators, and whatever the equation names is added to them. Every structure has that same count, which stay whole on the slab but are arranged anew, and its energy is taken against the layer alone, as its own search arranged it, which needn't be the lowest way. What is added can squeeze the spectators into the rest of a small cell, which can cost more than on a wide face at this coverage. Only a metal atom that is added, bare or in a complex, may bond to spectators, and not if one of its ligands is their like. Any other bond to one counts as another species, and so as another step. Whether such a layer would form, or last at a process's temperature, isn't tested here. Each reactant and product is at its lowest found, in a cell of its own with the whole layer.", "the_layer_alone_in_rev-vdW-DF2": {"copies_by_their_bonds": {"C to 3 Ir": 6}}, "search": "The learned potential PET-MAD began 18 scans and 40 guesses with the bonds half made, tried tops in 64 further arrangements of the spectators, and refined the lowest. DFT tried 3 of its lowest paths, and a lower one may exist. Moves between sites, of the spectators too, are taken to be faster than the step.", "known_errors": ["Against 15 barriers of small molecules on Ru, Rh, Ir and NiAl, derived from measurements (three are those of functionals that match molecular beams, one of them RPBE), the mean absolute error was 0.41 eV (46% of the mean size) in rev-vdW-DF2, 0.50 (55%) in r²SCAN+rVV10, 0.35 (39%) in optB88-vdW and 0.16 (18%) in RPBE. On average rev-vdW-DF2 put the 7 from the gas 0.56 eV (77%) too low, the 5 splittings on the surface 0.29 eV (31%) too low and the 3 recombinations 0.28 eV (22%) too high. In rev-vdW-DF2, 29 differences between them of over 0.2 eV (0.87 on average) were 58% off, and 86% had the right sign. So rev-vdW-DF2 missed our pass mark (0.2 eV and 25%, with differences under 50% off and 85% right in sign). RPBE met it. Trends between faces are barely tested. No measured case had a halogen, a precursor or a large ligand, or was on Mo or a silicide.", "That check is of clean faces. Among spectators only two values were checked, water's binding among O on Ru and CO's barrier to burning among O on Rh (with 0.44 of a layer, against the measured 0.5), and the mean absolute error was 0.18 eV (20% of the mean size) in rev-vdW-DF2, 0.33 (37%) in r²SCAN+rVV10, 0.18 (21%) in optB88-vdW and 0.27 (30%) in RPBE. These are too few for a pass.", "A lower arrangement may exist. A fragment that is no step's reactant has seldom had such a start.", "Of 161 random states and tops on covered faces, a search twice as long from another seed found one lower by over 0.1 eV for 29 (18%), by 1.12 eV at most, and only a higher one for 25. It found one for 1 of the 2 that had none.", "In 14 random cases with no spin in the narrower cells, VASP's r²SCAN+rVV10 gave the saddles' heights over their two ends within 0.008 eV of this program's on average (1.0% of their mean size), and 0.04 eV at worst."], "outcome": "The top is a saddle that was converged on DFT's forces, with a negative curvature along its mode. DFT relaxations from its two sides gave the structures before and after it. Those could stop at 0.05 eV/Å, so either may be a shelf and no true minimum.", "top_above_the_reactants_eV": {"covered": {"rev-vdW-DF2": 0.64, "r²SCAN+rVV10": 0.57, "optB88-vdW": 0.66, "RPBE": 0.75, "range": "0.18 eV, 27% of their mean size (0.09 eV without RPBE)"}, "clean": {"rev-vdW-DF2": 0.59, "r²SCAN+rVV10": 0.56, "optB88-vdW": 0.62, "RPBE": 0.78}}, "top_above_the_products_eV": {"covered": {"rev-vdW-DF2": 0.84, "r²SCAN+rVV10": 0.91, "optB88-vdW": 0.8, "RPBE": 0.79, "range": "0.12 eV, 14% of their mean size (0.11 eV without RPBE)"}, "clean": {"rev-vdW-DF2": 0.92, "r²SCAN+rVV10": 1.02, "optB88-vdW": 0.87, "RPBE": 0.84}}, "reaction_energy_eV": {"covered": {"rev-vdW-DF2": -0.2, "r²SCAN+rVV10": -0.34, "optB88-vdW": -0.15, "RPBE": -0.04, "range": "0.30 eV, 164% of their mean size (0.19 eV without RPBE)", "signs": "agree"}, "clean": {"rev-vdW-DF2": -0.32, "r²SCAN+rVV10": -0.46, "optB88-vdW": -0.25, "RPBE": -0.06}}, "rise_of_the_top_from_the_clean_face_eV": {"rev-vdW-DF2": 0.33, "r²SCAN+rVV10": 0.31, "optB88-vdW": 0.32, "RPBE": 0.58, "range": "0.27 eV, 70% of their mean size (0.02 eV without RPBE)", "signs": "agree"}, "rates": {"about": "By transition-state theory, at kT/h over the highest in free energy of the top and the two sides, with no tunnelling, diffusion or count of equivalent paths. Where two fragments meet, a constant is per site, and is to be multiplied by both coverages. The adsorbate's atoms vibrate harmonically on a rigid slab, with imaginary modes and those under 50 cm⁻¹ raised to that, which understates the entropy of what is loosely bound. They leave out the layer's own vibrations and the entropy of its arrangements.", "°C": [200, 300, 400], "forward": {"rev-vdW-DF2_zero_point_change_to_the_top_eV": -0.08, "rev-vdW-DF2_prefactor_over_the_top_at_300_°C_per_s": "7.0e+12", "log10_rate_constant_per_s": {"rev-vdW-DF2": [6.8, 7.9, 8.7], "r²SCAN+rVV10": [7.5, 8.5, 9.2], "optB88-vdW": [6.6, 7.7, 8.5], "RPBE": [5.6, 6.9, 7.8], "range": [1.9, 1.6, 1.4], "range_without_RPBE": [0.9, 0.8, 0.7]}}, "backward": {"rev-vdW-DF2_zero_point_change_to_the_top_eV": -0.01, "rev-vdW-DF2_prefactor_over_the_top_at_300_°C_per_s": "5.0e+12", "log10_rate_constant_per_s": {"rev-vdW-DF2": [3.8, 5.4, 6.5], "r²SCAN+rVV10": [3.1, 4.8, 5.9], "optB88-vdW": [4.2, 5.7, 6.7], "RPBE": [4.4, 5.8, 6.9], "range": [1.3, 1.0, 1.0], "range_without_RPBE": [1.1, 0.9, 0.8]}}}, "in_rev-vdW-DF2": {"apart": {"CHOH*": "C to 2 Ir", "CH*": "C to 3 Ir", "OH*": "O to 1 Ir"}, "along_the_path": {"before": {"eV_against_the_top_on_the_structures_mesh": -0.42, "parting_C1–O3_Å": 1.47, "bonded": "C to 2 Ir; O to 1 Ir"}, "top": {"eV_against_the_top_on_the_structures_mesh": 0.0, "parting_C1–O3_Å": 2.07, "bonded": "C to 2 Ir; O to 1 Ir"}, "after": {"eV_against_the_top_on_the_structures_mesh": -0.8, "parting_C1–O3_Å": 3.17, "bonded": "C to 3 Ir; O to 1 Ir"}}, "at_the_top": {"bonds_to_the_slab_Å": {"C1–Ir(s)": [1.95, 1.98], "O3–Ir(s)": [2.11]}, "own_bonds_Å": {"C1–H2": 1.09, "O3–H4": 0.98}, "bader_charge_e": -0.55, "bader_charges_e": {"C1": -0.2, "H2": 0.08, "O3": -0.94, "H4": 0.52}, "work_function_eV": {"the_layer_alone": 3.91, "with_it": 3.83}, "wavenumbers_cm-1": "322i 192 214 391 477 641 669 811 824 840 3037 3569", "to_the_nearest_spectators_Å": ["O3–H(l) 2.50", "H4–H(l) 2.51", "C1–C(l) 2.98"], "structure_Å": "C1 0.00 0.00 1.40; H2 0.26 -0.13 2.46; O3 -1.74 0.97 1.93; H4 -1.41 1.86 2.18; Ir(s) -0.71 -1.26 0.04; Ir(s) 0.62 1.04 -0.13; Ir(s) -2.10 1.20 -0.14; H(l) -3.89 0.30 3.03; H(l) 0.43 3.31 3.11; C(l) -2.12 -2.10 1.28"}}, "run_times": ["a search for a fragment's layers with the learned potential PET-MAD (156 atoms): 2,555 s on 16 vCPUs (AMD EPYC).", "anneals by molecular dynamics, and relaxations with a learned potential, and not DFT (126 atoms): 113 s on one shared H100.", "relaxations with a learned potential, and not DFT (126 atoms): 1 s on one shared H100.", "rev-vdW-DF2 relaxation of a slab in our DFT code, 4 runs (126 atoms): 66 to 91 s each on 16 vCPUs (AMD EPYC).", "rev-vdW-DF2 single point on a slab in our DFT code, with a search for lower electronic states, 3 runs (126 to 130 atoms): 61 to 1,517 s each on 16 vCPUs (AMD EPYC, Intel Xeon).", "a search for a fragment's poses with the learned potential PET-MAD (100 atoms): 173 s on 16 vCPUs (AMD EPYC).", "a search for a step's saddles with the learned potential PET-MAD, 2 runs (100 to 130 atoms): 1,139 to 1,575 s each on 16 vCPUs (AMD EPYC, Intel Xeon).", "a search for a fragment's poses among spectators with the learned potential PET-MAD (130 atoms): 487 s on 16 vCPUs (AMD EPYC).", "rev-vdW-DF2 search for a saddle and its ends in our DFT code, with the learned potential PET-MAD choosing the steps (130 atoms): 1,236 s on 16 vCPUs (AMD EPYC).", "r²SCAN+rVV10 single point on a slab in our DFT code, with a search for lower electronic states, 2 runs (126 to 130 atoms): 298 to 406 s each on 16 vCPUs (AMD EPYC, Intel Xeon).", "optB88-vdW single point on a slab in our DFT code, with a search for lower electronic states, 2 runs (126 to 130 atoms): 75 to 99 s each on 16 vCPUs (AMD EPYC).", "RPBE single point on a slab in our DFT code, with a search for lower electronic states, 2 runs (126 to 130 atoms): 61 to 78 s each on 16 vCPUs (AMD EPYC).", "rev-vdW-DF2 force constants of an adsorbate by finite differences in our DFT code (130 atoms): 707 s on 16 vCPUs (AMD EPYC)."]}